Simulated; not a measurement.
{"formula": "C", "space_group": "Fd-3m", "property": "relaxed structure and ground state", "method": {"name": "revPBE+D3", "program": "dft", "in_general": "The crystal is relaxed with density functional theory in a plane-wave PAW code, using revPBE+D3, with spin. That is revPBE, a GGA functional, with the D3(BJ) correction for dispersion forces. DFT starts from a learned potential's guess (PET-MAD or PET-OMat) where that lies near the starting structure, and from the starting structure too where the guess goes far. A few collinear magnetic orders are tried wherever a moment survives, and the relaxation keeps the starting symmetry unless such an order lowers it. All this is at 0 K, for perfectly ordered crystals, without zero-point energy, spin–orbit coupling or a Hubbard U."}, "values": {"volume_Å3_per_atom": 5.61, "density_g_per_cm3": 3.55, "formation_energy_eV_per_atom": 0.077, "band_gap_eV": 4.16, "least_direct_gap_eV": 5.63, "magnetic_order": "none"}, "structure": {"origin_choice": 2, "cell": {"a": 3.554}, "sites": [["C", "8a", 0.125, 0.125, 0.125]], "relaxed_in": "revPBE+D3", "starting_structure": "a measured one from the Crystallography Open Database", "before_relaxation": {"space_group": "Fd-3m", "origin_choice": 2, "cell": {"a": 3.567}, "sites": [["C", "8a", 0.125, 0.125, 0.125]]}}, "measured": ["Measured at 293 K: a = 3.567 Å (Houben et al., Journal of Applied Crystallography, 2023; COD 2300702). The relaxed volume is 1.1% smaller."], "notes_on_the_results": {"notes": ["Relaxed C: space group Fd-3m, 2 atoms in the primitive cell, 5.61 Å³ per atom, 3.55 g/cm³", "Neighbours: C has 4 C at 1.54 Å.", "Formation energy: 0.077 eV per atom, from graphite (space group P6_3/mmc).", "Magnetism: no moments survive from a start with parallel spins.", "Band gap (revPBE+D3): 4.16 eV, indirect, from Γ to a point near k = (0.73, 0, 0). The least direct gap is 5.63 eV, at Γ. Here k is in the reciprocal axes of the conventional cell."]}, "run_times": {"this_calculation": ["revPBE+D3 single point, 2 runs (2 atoms): 1 s (9×9×9 k-mesh, spin-polarised) and 2 s (15×15×15 k-mesh) on 4 vCPUs (Intel Xeon).", "revPBE+D3 relaxation (2 atoms, 9×9×9 k-mesh, 4 steps): 1 s on 4 vCPUs (Intel Xeon).", "revPBE+D3 single point with band energies, 2 runs (2 atoms, 9×9×9 k-mesh): 1 s (bands at 8 k-points) and 1 s (bands at 146 k-points) on 4 vCPUs (Intel Xeon).", "s-dftd3, D3 dispersion energies at several volumes (2 atoms): 1 s on 4 vCPUs (AMD EPYC).", "Together these used 24 vCPU-seconds."]}}